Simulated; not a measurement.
{"formula": "Ca2ZnGe2O7", "space_group": "P-42_1m", "property": "elastic stiffness", "method": {"name": "r²SCAN, from the stresses under strains of about 1% with the atoms relaxed, at 0 K", "program": "dft", "known_error": "In our tests of r²SCAN on semiconductors and insulators without moments, the bulk modulus was typically 6% from the measured one (167 crystals), and the shear modulus 4%, mostly too high (57)."}, "notes": ["The constants are the independent ones, in Voigt's notation, with x along a and y in the plane of a and b.", "The first three moduli are a polycrystal's, as Hill's means of Reuss's and Voigt's bounds, and they give the sound speeds and the Debye temperature. The hydrostatic bulk modulus is a single crystal's, in the limit of zero pressure. The minimum conductivity is Cahill's estimate of what vibrations alone would carry in the same solid fully disordered, at high temperature, and isn't the crystal's.", "An elastically stable crystal can still have unstable vibrations.", "The remaining notes are on the crystal's structure and ground state.", "The gap in r²SCAN is typically 20 to 30% too narrow, by our tests."], "caution": "Some of these results are doubtful; see the notes after them.", "values": {"bulk_modulus_GPa": 88.3, "shear_modulus_GPa": 18.3, "young_modulus_GPa": 51.4, "poisson_ratio": 0.4, "elastically_stable": true, "elastic_constants_GPa": {"C11": 118, "C12": 98.1, "C13": 50.6, "C33": 160, "C44": 6.1, "C66": 51.9}, "density_g_per_cm3": 4.1, "hydrostatic_bulk_modulus_GPa": 88.3, "bulk_modulus_bounds_GPa": [88.3, 88.3], "shear_modulus_bounds_GPa": [10.8, 25.9], "universal_anisotropy_index": 7.1, "bulk_over_shear_modulus": 4.81, "young_moduli_along_x_y_z_GPa": [35.8, 35.8, 136], "linear_compressibilities_along_x_y_z_per_TPa": [3.72, 3.72, 3.9], "longitudinal_sound_speed_km_per_s": 5.25, "transverse_sound_speed_km_per_s": 2.12, "mean_sound_speed_km_per_s": 2.4, "debye_temperature_K": 299, "minimum_lattice_thermal_conductivity_W_per_m_K": 0.93}, "structure": {"cell": {"a": 7.959, "c": 5.155}, "sites": [["Ca", "4e", 0.1661, 0.6661, 0.4917], ["Zn", "2a", 0, 0, 0], ["Ge", "4e", 0.3549, 0.8549, 0.0568], ["O", "2c", 0, 0.5, 0.7985], ["O", "4e", 0.3604, 0.8604, 0.7234], ["O", "8f", 0.0864, 0.1732, 0.7747]], "relaxed_in": "r²SCAN", "starting_structure": "a measured one from the Crystallography Open Database"}, "ground_state": {"method": "r²SCAN", "program": "dft", "energy_above_hull_meV_per_atom": 29, "magnetic_order": "none"}, "notes_on_the_results": {"notes": ["The crystal is so anisotropic that its polycrystal's shear modulus, and what follows from that, is only a rough guide."]}, "run_times": {"this_property": ["r²SCAN relaxation in a fixed cell for the elastic constants, 5 runs (24 atoms, 54 k-points): from 11 s (2 steps) to 29 s (7 steps) on 16 vCPUs (AMD EPYC), summing to 2.0 min."]}}